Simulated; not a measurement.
{"formula": "InSbO4", "space_group": "P2_1/c", "property": "point defect", "of": {"defect": "W on Sb's site"}, "method": {"name": "r²SCAN supercell at one k-point, searched from several starting structures in PBEsol, relaxed in VASP, given its energies by single points in our DFT code, corrected for its size, and set against HSE06's band edges", "program": "VASP 6.6.1 for the supercells' structures, with our DFT code for their energies, our DFT code for the band edges and the permittivity, and pydefect 0.10.1 for the correction", "known_error": "Twenty donors' levels were 0.15 eV from measured ones on average, but the seven deeper than 0.1 eV were 0.4 off and the worst 1.4; formation energies were 0.5 eV off for Schottky and Frenkel pairs, nearly all in halides, and a like calculation of neutral oxygen vacancies was 0.8 eV off. All those tests but the oxygen vacancies' had VASP's energies for the supercells, and not our DFT code's. The cells weren't relaxed again in our DFT code, which would usually change the energies only slightly."}, "notes": ["Charges from +1 to −1 were calculated, in a supercell of 72 atoms whose images lie 9.6 Å apart. There, at one mean-value k-point, away from Γ, VASP relaxed ten defect structures with PBEsol, and then, with r²SCAN, the best at each charge that the defect held. A relaxation stops, often at its first step in the second functional, once it is predicted to gain under 4 meV more in the first or 8 meV in the second, and that gain is counted. One that runs out of steps may have up to 50 meV left. The size correction (after Kumagai and Oba) uses a static permittivity of 9.8 to 13.0 by axis.", "Spin–orbit coupling is left out, though it is strong in the 5d shell of W, so any level or spin that involves that shell is less sure.", "The remaining notes are on the crystal's structure and ground state.", "The gap of an oxide of Zn, Cd, In or tetravalent Sn in r²SCAN is often half the real one."], "caution": "Some of these results are doubtful; see the notes after them.", "structure": {"cell": {"a": 5.754, "b": 4.802, "c": 5.691, "beta": 111.22}, "sites": [["In", "2a", 0, 0, 0], ["Sb", "2d", 0.5, 0, 0.5], ["O", "4e", 0.1712, 0.1714, 0.3686], ["O", "4e", 0.3631, 0.7141, 0.6737]], "relaxed_in": "r²SCAN", "starting_structure": "a calculated one from the Alexandria database"}, "values": {"host_band_gap_eV": 2.74, "stable_charges": [1, 0], "further_charges_may_be_stable": true, "transition_levels": [{"charges": "+1/0", "above_valence_band_eV": 2.71, "below_conduction_band_eV": 0.02, "kind": "shallow donor"}], "formation_energy_with_fermi_level_at_valence_band_top_eV": {"+1": -2.5, "0": 0.22}, "formation_energy_with_fermi_level_in_mid_gap_eV": -1.13, "growth_for_these_energies": {"favours_the_defect": "most", "chemical_potentials_from_elements_at_0_K_eV": {"W": -2.96, "Sb": -0.47}, "in_equilibrium_with": ["solid In₂WO₆ (structure by analogy)", "solid WSb₂O₆"]}}, "ground_state": {"method": "r²SCAN", "program": "our DFT code", "energy_above_hull_meV_per_atom": 0, "magnetic_order": "none"}, "notes_on_the_results": {"notes": ["Aligned by the mean electrostatic potential, HSE06's valence-band top lies 0.88 eV below r²SCAN's, and its conduction-band bottom 0.23 eV above r²SCAN's, whose gap is 1.62 eV with the supercell's settings. These values leave out spin–orbit coupling, which hardly changes the ground state's gap. Unless it is said below, a deep level stays put while those edges move, so its depth changes by that edge's shift.", "The formation energies and levels are from single points in our DFT code with r²SCAN, at the same k-point, on the structures that VASP relaxed: the perfect cell's and the defect's at a charge of +1. The elements' energies are our DFT code's too, as the chemical potentials are. The structures, the spins, the orbitals that decide which states count and the band masses are VASP's. So are r²SCAN's own gap and band edges above.", "The level (+1/0) is shallow: no deeper state of its electron was found by a search that began in PBEsol, and a hydrogen-like model with a calculated band mass of 0.24 free-electron masses binds it by roughly 0.024 eV.", "At a charge of +1, it has 6 O at 1.88 to 1.97 Å, where Sb had 6 O at 1.95 to 2.02 Å.", "Where W has a partly filled d or f shell, its levels are less sure, since r²SCAN misplaces such a shell. At a charge of −1 the extra electrons spread widely from each of the search's usual starting structures that settled in PBEsol, whose conduction band lies too low. So four distorted starting structures were relaxed again at a k-point where that band lies 0.90 eV higher. None gave a settled structure with those electrons localised in the gap. A DX centre isn't ruled out.", "O₂ is taken as no richer than at 1000 K and 1 bar, and all else is at 0 K. With the Fermi level less than 2.50 eV above the valence-band top its energy is below zero, so it would form until it had pushed the Fermi level back.", "Only the nearest neighbours are listed, so longer bonds may be left out. HSE06 often makes so wide a gap too narrow, by a few tenths of an eV or, in the widest, by over 2 eV, so levels may lie further from one edge or both than is given, and one just inside the true gap may be missed. The edges' error also passes into the formation energies of charged states, and of those with a shallow or localised carrier."]}, "run_times": {"this_property": ["Our DFT code, r²SCAN single point (12 atoms, 64 k-points): 11 s on 4 vCPUs (AMD EPYC).", "Our DFT code, HSE06 single point (12 atoms, 64 k-points): 28 s on 16 vCPUs (AMD EPYC).", "Our DFT code, r²SCAN single point with band energies (12 atoms, 126 k-points, bands at 4 k-points): 13 s on 4 vCPUs (AMD EPYC).", "Our DFT code, r²SCAN DFPT Γ-point phonons, permittivity and Born charges with their ground state (12 atoms, 96 k-points, further k-points of its own for the field's response): 83 s on 16 vCPUs (AMD EPYC).", "pydefect, finite-size charge corrections, 12 runs: 1 to 6 s each on 4 vCPUs, summing to 40 s.", "Our DFT code, r²SCAN single point, 2 runs (72 atoms, 1 k-point): 97 s and 1.8 min (charged cell) on 4 vCPUs (Intel Xeon).", "Its runs, timed or not, include those on the perfect crystal, and any on an element, but not those behind its hull of competing phases."]}}